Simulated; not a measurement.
{"formula": "GaAl4", "space_group": "R-3m", "property": "Bader charges", "method": {"name": "r²SCAN, with Bader's analysis of the density", "program": "our DFT code", "known_error": "In our tests on over 100 crystals, our DFT code's and VASP's mean charges of an element differed by 0.01 e in the median, and by about 0.3 e at most, in perchlorates, where our DFT code's match a calculation with all the electrons."}, "notes": ["Sites are numbered by element in the order of the structure's list, and are given only where an element's atoms differ by 0.05 e or more.", "A Bader charge is not an oxidation state: in a salt it's usually smaller, and in an alloy it also counts how the atoms share the space.", "Our own script averages the atoms' charges, and gives any maximum of the density on a bond between two like atoms of a non-metal or metalloid to those atoms.", "Electrons between the atoms, as in an electride, count as an atom's unless the density has a maximum there."], "values": {"mean_charges_e": {"Ga": -0.46, "Al": 0.12}, "charges_of_unlike_sites_e": {"Al1": 0.03, "Al2": 0.2}, "mean_basin_volumes_Å3": {"Ga": 18.3, "Al": 15.6}}, "structure": {"cell": {"a": 2.846, "c": 34.535}, "sites": [["Ga", "3a", 0, 0, 0], ["Al", "6c", 0, 0, 0.2], ["Al", "6c", 0, 0, 0.4003]], "relaxed_in": "r²SCAN", "starting_structure": "a calculated one from the Alexandria database"}, "ground_state": {"method": "r²SCAN", "program": "our DFT code", "energy_above_hull_meV_per_atom": 36, "magnetic_order": "none"}, "run_times": {"this_property": ["Our DFT code, r²SCAN single point with Bader charges (5 atoms, 1,323 k-points): 8 s on 4 vCPUs (AMD EPYC)."]}}